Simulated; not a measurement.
{"formula": "Pb3Se2Br2", "space_group": "C2/m", "property": "refractive index and optical absorption", "method": {"name": "r²SCAN with spin–orbit coupling, by independent particles, with the shift that would give HSE06's gap without the coupling, and without excitons, local fields or phonons", "program": "dft", "known_error": "In our tests it missed 15 measured gaps of compounds of Tl, Pb or Bi by 0.4 eV on average, mostly too low, and eight refractive indices were 4% too high."}, "notes": ["Each transition is smeared by 0.1 eV, which limits how well an onset is placed.", "In our tests on five halides of Tl or Pb, HSE06's gap with the coupling was 0.4 to 1.0 eV narrower than the measured one.", "The remaining notes are on the crystal's structure and ground state.", "Without spin–orbit coupling, the gap in r²SCAN+rVV10 of a compound of Pb, Bi or Po can be far wider than the real one, as it is in PbTe and Bi₂Te₃.", "With spin–orbit coupling a gap in r²SCAN+rVV10 is usually too narrow, so it needn't be nearer the real one than the gap without."], "caution": "Some of these results are doubtful; see the notes after them.", "values": {"refractive_index_at_long_wavelengths": 3.12, "electronic_permittivity": 9.75, "refractive_index_at_589_nm": 3.86, "refractive_index_at_589_nm_by_polarisation": {"at 21° from c": 3.24, "at 13° from a": 4.08, "along b": 4.22}, "birefringence_at_long_wavelengths": 0.544, "birefringence_at_589_nm": 0.981, "abbe_number": null, "onset_of_direct_absorption_at_1_per_μm_eV": 1.21, "onset_above_band_gap_eV": 0.06, "onset_of_direct_absorption_at_10_per_μm_eV": 1.97, "direct_absorption_at_589_nm_per_μm": 17, "efficiency_of_an_ideal_solar_cell_0.5_μm_thick_by_direct_absorption_percent": 31.3}, "structure": {"cell": {"a": 14.288, "b": 4.33, "c": 7.548, "beta": 98.07}, "sites": [["Pb", "2a", 0, 0, 0], ["Pb", "4i", 0.2492, 0, 0.7625], ["Se", "4i", 0.3685, 0, 0.1073], ["Br", "4i", 0.1146, 0, 0.3702]], "relaxed_in": "r²SCAN+rVV10", "starting_structure": "a calculated one from the Alexandria database"}, "ground_state": {"method": "r²SCAN+rVV10", "program": "dft", "energy_above_hull_meV_per_atom": 42, "magnetic_order": "none"}, "notes_on_the_results": {"notes": ["Every transition is moved up by 0.21 eV, which without the coupling would make the least direct gap 1.69 eV, as in HSE06. The coupling narrows r²SCAN's least direct gap by 0.54 eV, to 0.95 eV, which the shift makes 1.16 eV. It narrows r²SCAN's band gap by 0.54 eV, and the same change turns the 1.69 eV in HSE06 into 1.16 eV.", "Some polarisation reaches 1 per μm at 1.16 eV, and at 1.68 eV all of them do, a spread of 0.53 eV. The first polarisation lies along b and the last at 18° from c, 90° apart.", "Up to 8 eV, the mean ε₂, smoothed by 0.1 eV, has a peak of 13 at 3.4 eV.", "Light of 589 nm lies above the direct gap, so the index there is the real part of a complex one, which we haven't tested and which can change fast with the wavelength. The mean index rises by 0.0284 from 656 to 486 nm, for an Abbe number of 100.7, which doesn't count, since the crystal absorbs at or near those wavelengths.", "Sunlight (AM1.5G) offers 42.1 mA/cm² above the band gap of 1.16 eV, of which a film 500 nm thick on a mirror, with no reflection at its front, absorbs 39.4. With only the radiative loss of a perfect absorber with that gap, a film's efficiency would be 31.3%.", "Without the coupling, by the same functional and shift, absorption would reach 1 per μm at 1.84 eV, which is 0.15 eV above its band gap of 1.69 eV; the spread between polarisations would be 0.69 eV; at 589 nm the absorption would be 2.3 per μm and the index 3.45; a film's efficiency would be 23.8%."]}, "run_times": {"this_property": ["r²SCAN single point, 2 runs (7 atoms): 7 s (48 k-points) and 11 s (200 k-points) on 4 vCPUs (AMD EPYC).", "r²SCAN single point with band energies, 2 runs (7 atoms, 48 k-points): 11 s (bands at 33 k-points) and 12 s (bands at 97 k-points) on 4 vCPUs.", "HSE06 single point with band energies (7 atoms, 80 k-points, bands at 6 k-points): 54 s on 16 vCPUs (Intel Xeon).", "r²SCAN+SOC single point with band energies (7 atoms, 48 k-points, with a search for the band edges over many further k-points): 10 s on 16 vCPUs (AMD EPYC).", "r²SCAN+SOC single point with independent-particle optics (7 atoms, 225 k-points, 1,800-point k-mesh for the optics, 170 bands): 5.8 min on 16 vCPUs (AMD EPYC).", "r²SCAN single point with independent-particle optics (7 atoms, 225 k-points, 1,800-point k-mesh for the optics, 85 bands): 51 s on 16 vCPUs (Intel Xeon).", "r²SCAN single point with independent-particle optics (7 atoms, 80 k-points, 85 bands, k·p interpolation between the k-points): 36 s on 4 vCPUs (AMD EPYC).", "Together these used 2.1 vCPU-hours."]}}